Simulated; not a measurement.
{"formula": "Cu2CdSiSe4", "space_group": "Pmn2_1", "property": "Bader charges", "method": {"name": "r²SCAN, with Bader's analysis of the density", "program": "our DFT code", "known_error": "In our tests on over 100 crystals, our DFT code's and VASP's mean charges of an element differed by 0.01 e in the median, and by about 0.3 e at most, in perchlorates, where our DFT code's match a calculation with all the electrons."}, "notes": ["A Bader charge is not an oxidation state: in a salt it's usually smaller, and in an alloy it also counts how the atoms share the space.", "Our own script averages the atoms' charges, and gives any maximum of the density on a bond between two like atoms of a non-metal or metalloid to those atoms.", "The remaining notes are on the crystal's structure and ground state.", "r²SCAN puts Cu's and Ag's filled d levels too high, so such a compound's gap is typically 0.6 to 1.1 eV too narrow, and can close."], "values": {"mean_charges_e": {"Cu": 0.42, "Cd": 0.82, "Si": 2.11, "Se": -0.94}, "mean_basin_volumes_Å3": {"Cu": 15.4, "Cd": 21.2, "Si": 9.3, "Se": 29.5}}, "structure": {"cell": {"a": 8.015, "b": 6.81, "c": 6.569}, "sites": [["Cu", "4b", 0.2522, 0.1757, 0], ["Cd", "2a", 0, 0.6513, 0.0053], ["Si", "2a", 0, 0.3217, 0.5074], ["Se", "2a", 0, 0.2924, 0.1577], ["Se", "2a", 0, 0.6473, 0.6004], ["Se", "4b", 0.2277, 0.1571, 0.635]], "relaxed_in": "r²SCAN", "starting_structure": "a calculated one from the Materials Project"}, "ground_state": {"method": "r²SCAN", "program": "our DFT code", "energy_above_hull_meV_per_atom": 0, "magnetic_order": "none"}, "run_times": {"this_property": ["Our DFT code, r²SCAN single point with Bader charges (16 atoms, 120 k-points): 81 s on 4 vCPUs (AMD EPYC)."]}}